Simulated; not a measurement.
{"formula": "Gd3YO6", "space_group": "Cmc2_1", "property": "electric field gradients and quadrupole couplings", "method": {"name": "r²SCAN", "program": "dft", "known_error": "In our tests on 74 crystals, none a known magnet or with a U, 83 quadrupole couplings lay typically 10% from the measured ones, but small ones can be far off, and in four salts with nearly degenerate d orbitals Fe's Mössbauer splittings were mostly 1.6 to 3 times too large."}, "notes": ["The gradients are for atoms at rest. Vzz is the tensor's principal value of largest size. A coupling is the size of eQVzz/h, for the isotope's tabulated quadrupole moment Q (Stone, IAEA, INDC(NDS)-0833, 2021). A site's number counts its element's sites in the structure's order.", "Spin–orbit coupling is left out, which can move the gradients at and beside Gd. In our tests it moved some heavy elements' by next to nothing, and Bi's in Bi₂Se₃ by over half.", "The gradient at Gd1 and Gd2 is less sure than the known error says: in our tests on three metals, Gd's was 0.4 to 1.6 times the measured one.", "The gradients are those of the magnetic state, whose order, uneven filling of the orbitals or slight distortion can give a site a gradient or an asymmetry that the structure's symmetry forbids. Where it makes a site's atoms differ, the largest is given. An NQR line leaves out the hyperfine field of that order, which would split it.", "The remaining notes are on the crystal's structure and ground state.", "The gap in r²SCAN is typically 20 to 30% too narrow, by our tests.", "r²SCAN can choose the wrong magnetic order, or give one to a crystal that really has none."], "caution": "Some of these results are doubtful; see the notes after them.", "values": {"sites": {"Gd1": {"Vzz_1e21_V_per_m2": -9.17, "asymmetry": 0.34, "isotope": "155Gd", "quadrupole_coupling_size_MHz": 282, "highest_NQR_line_MHz": 144}, "Gd2": {"Vzz_1e21_V_per_m2": 22.2, "asymmetry": 0.47, "isotope": "155Gd", "quadrupole_coupling_size_MHz": 682, "highest_NQR_line_MHz": 354}, "Y": {"Vzz_1e21_V_per_m2": 17.0, "asymmetry": 0.92}, "O1": {"Vzz_1e21_V_per_m2": -1.02, "asymmetry": 0.72, "Vzz_axis": "at 16° to its shortest bond (to Y)", "isotope": "17O", "quadrupole_coupling_size_MHz": 0.628, "highest_NQR_line_MHz": 0.174}, "O2": {"Vzz_1e21_V_per_m2": 1.92, "asymmetry": 0.4, "Vzz_axis": "along a", "isotope": "17O", "quadrupole_coupling_size_MHz": 1.19, "highest_NQR_line_MHz": 0.346}, "O3": {"Vzz_1e21_V_per_m2": -1.44, "asymmetry": 0.79, "Vzz_axis": "at 50° to its shortest bond (to Y)", "isotope": "17O", "quadrupole_coupling_size_MHz": 0.893, "highest_NQR_line_MHz": 0.245}, "O4": {"Vzz_1e21_V_per_m2": -0.77, "asymmetry": 0.99, "isotope": "17O", "quadrupole_coupling_size_MHz": 0.479, "highest_NQR_line_MHz": 0.127}}}, "structure": {"cell": {"a": 9.054, "b": 11.255, "c": 5.751}, "sites": [["Gd", "4a", 0, 0.1023, 0], ["Gd", "8b", 0.2008, 0.3876, 0.0547], ["Y", "4a", 0, 0.3372, 0.567], ["O", "4a", 0, 0.2774, 0.2086], ["O", "4a", 0, 0.484, 0.8416], ["O", "8b", 0.1609, 0.2411, 0.7661], ["O", "8b", 0.162, 0.0173, 0.273]], "relaxed_in": "r²SCAN", "starting_structure": "a calculated one from the Alexandria database"}, "ground_state": {"method": "r²SCAN", "program": "dft", "energy_above_hull_meV_per_atom": 82, "magnetic_order": "antiferromagnetic", "kind_of_order_is_decided_in_this_method": false}, "notes_on_the_results": {"notes": ["By Löwdin's projections, O1's p orbital along the axis of Vzz holds 1.66 electrons, and the two across it 1.67 each on average; O2's p orbital along the axis of Vzz holds 1.65 electrons, and the two across it 1.68 each on average; O3's p orbital along the axis of Vzz holds 1.67 electrons, and the two across it 1.66 each on average. These counts move charge from anions to cations, so they compare only between sites with like neighbours, and to about 0.03 electron. In our tests an imbalance of under 0.2 electron followed the gradient poorly.", "Where the asymmetry is near 1, Vzz's sign and axis say little.", "The remaining notes are on the crystal's structure and ground state.", "Another structure of this formula, one from the Materials Project in space group R-3, lies 67 meV per atom below the crystal.", "The magnetic order is undecided, since the lowest states are too close to rank with confidence."]}, "run_times": {"this_property": ["r²SCAN single point with electric field gradients (20 atoms, 128 k-points, spin-polarised): 1.7 min on 16 vCPUs (AMD EPYC).", "r²SCAN single point (20 atoms, 128 k-points, spin-polarised): 2.1 min on 16 vCPUs (AMD EPYC).", "Together these used 61 vCPU-minutes."]}}